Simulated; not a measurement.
{"formula": "IrPtB", "space_group": "P2_1/m", "property": "plasma frequency and Fermi velocity", "method": {"name": "r²SCAN", "program": "The DFT code and BoltzTraP2 26.3.1", "known_error": "In our tests on 28 metals, its plasma frequencies missed the measured ones by 13% in the median and were mostly too high, most of all in the magnets Fe and FeSn, at 1.7 and 2.6 times the measured."}, "notes": ["BoltzTraP2 interpolated the bands from 1922 irreducible k-points. The sums over the Fermi surface are at 300 K, without spin–orbit coupling. The plasma frequency is Drude's, unscreened. All electrons are taken to have one mean free path λ, which isn't calculated. Correlations that make electrons heavier are left out."], "caution": "The crystal's structure or ground state is in some doubt; see the notes after the results.", "values": {"plasma_frequency_eV": 6.58, "rms_fermi_velocity_1e5_m_per_s": 7.23, "resistivity_times_mean_free_path_1e-16_ohm_m2": 9.05, "lowest_plasma_frequency_eV": 6.05, "highest_plasma_frequency_eV": 7.07, "resistivity_times_mean_free_path_along_best_axis_1e-16_ohm_m2": 7.47, "resistivity_times_mean_free_path_along_worst_axis_1e-16_ohm_m2": 11.1}, "structure": {"cell": {"a": 5.465, "b": 2.827, "c": 5.685, "beta": 119.48}, "sites": [["Ir", "2e", 0.25, 0.25, 0.374], ["Pt", "2e", 0.2392, 0.25, 0.8768], ["B", "2e", 0.5927, 0.25, 0.3022]], "relaxed_in": "r²SCAN", "starting_structure": "a calculated one from the Alexandria database"}, "ground_state": {"method": "r²SCAN", "program": "dft", "energy_above_hull_meV_per_atom": 77, "magnetic_order": "none"}, "notes_on_the_results": {"notes": ["The plasma frequency is 7.07 eV along b, 6.57 along c and 6.05 normal to the bc plane, with a root mean square of 6.58. On their own k-mesh, these sums have 0.40 states per eV and atom at the Fermi level.", "The resistivity times λ is 7.47 × 10⁻¹⁶ Ω m² along b, 9.33 along c and 11.1 normal to the bc plane, with a harmonic mean of 9.05.", "The remaining notes are on the crystal's structure and ground state.", "The crystal lies 77 meV per atom above another structure of this formula, one from our own calculations in space group Fddd."]}, "run_times": {"this_property": ["r²SCAN single point with band energies, 3 runs (6 atoms, 540 k-points): from 23 s (bands at 261 k-points) to 27 s (bands at 320 k-points) on 4 vCPUs (Intel Xeon), summing to 76 s.", "r²SCAN single point with band energies, 3 runs (6 atoms, 540 k-points): from 7 s to 14 s (both of those: bands at 961 k-points) on 16 vCPUs, summing to 34 s.", "BoltzTraP2, band interpolation and Boltzmann transport, 3 runs (6 atoms, 8 bands): from 11 s (261 irreducible k-points) to 23 s (1,922 irreducible k-points) on 4 vCPUs (Intel Xeon), summing to 47 s.", "Together these used 17 vCPU-minutes."]}}